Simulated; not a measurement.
{"formula": "GdAgGe", "space_group": "P-62m", "property": "magnetic moments under pressure", "method": {"name": "r²SCAN, from cells of slightly less and more volume with the shape and atoms relaxed, at 0 K", "program": "dft", "known_error": "In our tests of r²SCAN on three strongly magnetic metals, the net moment's fall with pressure was within 12% of the measured one in two of them, but three times too small in YFe₂, and in 29 crystals whose d ln m/d ln V was 1 or more, another meta-GGA found no magnetic order in half, and typically differed by a factor of two in the rest."}, "notes": ["The remaining notes are on the crystal's structure and ground state.", "r²SCAN can choose the wrong magnetic order in a metal."], "caution": "The crystal's structure or ground state is in some doubt; see the notes after the results.", "structure": {"cell": {"a": 7.19, "c": 4.241}, "sites": [["Gd", "3f", 0.4153, 0, 0], ["Ag", "3g", 0.7502, 0, 0.5], ["Ge", "1a", 0, 0, 0], ["Ge", "2d", "1/3", "2/3", 0.5]], "relaxed_in": "r²SCAN", "starting_structure": "a measured one from the Crystallography Open Database"}, "values": {"log_moment_slope_with_log_volume": 0.01, "hydrostatic_bulk_modulus_GPa": 87.3}, "ground_state": {"method": "r²SCAN", "program": "dft", "energy_above_hull_meV_per_atom": 0, "magnetic_order": "antiferromagnetic", "kind_of_order_is_decided_in_this_method": false}, "notes_on_the_results": {"notes": ["With 2% less and more volume (steps of 0.02 in ln V), and the shape and atoms relaxed, in the same magnetic order, the pressure changes by +1.82 and −1.67 GPa, which is a bulk modulus of 87.3 GPa. Each 1% of volume changes a by 0.36% and c by 0.28%.", "The integral of the spin density's size, which is 2.46 μB per atom, changes by −0.02% when squeezed and by +0.02% when stretched, so d ln m/d ln V is 0.01.", "The remaining notes are on the crystal's structure and ground state.", "Learned potentials relaxed some other structures of this formula and put them higher, and DFT didn't calculate them, so one may still be lower.", "The magnetic order is undecided, since the lowest states are too close to rank with confidence."]}, "run_times": {"this_property": ["r²SCAN relaxation in a fixed cell, 7 runs (18 atoms, 240 k-points, spin-polarised): from 1.7 min (1 step) to 4.6 min (3 steps) on 16 vCPUs (Intel Xeon), summing to 22 min."]}}